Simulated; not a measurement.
{"formula": "LaY5Mg4", "space_group": "P4/mmm", "property": "magnetic ground state among collinear orders", "method": {"name": "r²SCAN", "program": "dft", "known_error": "On metals with no moment on V to Ni or in an f shell in our tests, it told rightly whether a magnet has a net moment or is an antiferromagnet in 4 of 7, gave moments to 7 of 18 that have no magnetic order, and made weak magnets' moments several times too large. Its competing phases and elements may have used any of our builds. Put on one zero, their energies agreed within 0.13 meV per atom in nine of ten, but about one magnetic run in fifty ended in another state."}, "notes": ["The moments are spins alone, and a site's is that within a sphere whose radius is about 0.4 of its atom's shortest bond.", "A label such as Y1 counts that element's sites, in the structure's order."], "caution": "Some of these results are doubtful; see the notes after them.", "values": {"magnetic_order": "ferrimagnetic", "kind_of_order_is_decided_in_this_method": false, "net_moment_μB_per_formula_unit": 0.54, "magnetisation_T": 0.021, "site_moments_μB": {"La": 0.05, "Y1": 0.16, "Y2": 0.11, "Y3": -0.09}, "spin_polarisation_at_fermi_level_percent": -12, "list_of_orders": [{"order": "parallel spins (no moment on Y)", "energy_meV_per_magnetic_atom": 0}, {"order": "no moments", "energy_meV_per_magnetic_atom": 3.3}]}, "structure": {"cell": {"a": 3.785, "c": 20.504}, "sites": [["La", "1a", 0, 0, 0], ["Y", "1d", 0.5, 0.5, 0.5], ["Y", "2h", 0.5, 0.5, 0.1229], ["Y", "2h", 0.5, 0.5, 0.3109], ["Mg", "2g", 0, 0, 0.2171], ["Mg", "2g", 0, 0, 0.4051]], "relaxed_in": "r²SCAN", "starting_structure": "a calculated one from the Alexandria database"}, "ground_state": {"method": "r²SCAN", "program": "dft", "energy_above_hull_meV_per_atom": 18}, "notes_on_the_results": {"notes": ["By their coarse meshes of k-points, the list's energies can be several meV off.", "The polarisation is averaged over about 0.1 eV, and is negative since it favours the minority spin.", "The magnetic order is undecided, since the lowest states are too close to rank with confidence. One of them has no moments, and the values are for another. Spins are parallel out to 3.78 Å, and opposed in all of the Y2–Y3 pairs at 3.85 Å and in all of the Y1–Y3 pairs at 3.88 Å. DFT often gives a metal weak moments that the real one lacks, so this one's may not be real.", "No state is clearly lower than this one, of those found from seven collinear starts. The list's distances and energies, per Y, are from rougher runs with fewer k-points, on the structure relaxed from parallel spins. With the full k-points, and relaxed only where that promised a gain, the best other state whose large spins aren't parallel lies 1.7 meV per Y higher. One rougher run, whose opposed spins are slight within the atomic spheres, ended 0.6 meV per Y above parallel spins, and isn't counted among the other states."]}}